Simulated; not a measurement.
{"material": "amorphous SiO₂/largely crystalline HfO₂ with an oxide layer of 75% Ba and 25% Nb", "family": "dipole layers between amorphous silica and largely crystalline hafnia", "design": {"dopant": "Nb", "codopant": "Ba", "share": 75}, "added_cations_1e14_per_cm2": {"Ba": 5.44, "Nb": 1.81}, "method": "Learned potentials made this structure. NEP89 quenched the two films, and PET-MAD relaxed them, and then, with every mass set to 25 u, melted the middle of the stack at 5000 K, held it at 3200 K for 4.5 ps, cooled it to 1400 K in 9 ps and then to 100 K, and relaxed it. r²SCAN at 500 eV (PAW, Γ point, dipole correction) then relaxed it for up to 12 steps, towards 0.12 eV/Å. Atoms tagged 0 stayed where the potentials put them, and those tagged 2 moved as one body. The undoped stacks' and crystalline oxides' values were calculated beforehand in the DFT code, with the same PAW files. A threshold shift is the vacuum step of a blank, which is the same stack with a layer of HfO₂, less this stack's.", "check_against_measurements": "This method missed its check: for six elements, differences between mean shifts were 0.32 V off, where 0.25 was allowed and predicting no change gives 0.44. That supports a large change's direction, and not its size. The other quantities are unchecked. No measured shift was compared for Ba. No measured shift was compared for Nb.", "limits": "There is no silicon channel, gate metal or fixed charge, and the layer was put at the interface by hand. The potentials have no explicit long-range electrostatics. PET-MAD's energies favour large dipoles more than r²SCAN's do, so it probably exaggerates differences between layers. The slab's free faces can set its gap. The melt's height is fixed by an assumed volume for each oxide, which the added thickness mostly repeats.", "note": "This is one small glass. Its step scatters from glass to glass by 0.6 to 1.2 V, depending on the layer, so only the mean of many is a prediction. A state's shares are as the DFT code divides it among the atoms, and another division would give other shares.", "zero_of_the_shifts": "The blank only adds HfO₂ to HfO₂, which should shift nothing, yet its vacuum step lies 0.26 ± 0.05 V from that of the stack with no layer, for an unknown cause. So the zero of these shifts is unsure by about that much, and those from the blank were mostly more negative than the measured ones.", "threshold_shift_of_all_cells_V": {"mean": -1.18, "standard_error": 0.075, "cells": 127, "mean_from_the_stack_with_no_layer": -0.92}, "r2SCAN": {"vacuum_step_hafnia_less_silica_eV": -1.164, "slab_gap_eV": 3.354, "highest_filled_state_shares": {"O": 0.95, "Si": 0.03, "Hf": 0.0, "Ba": 0.02, "Nb": 0.0}, "lowest_empty_state_shares": {"O": 0.32, "Si": 0.01, "Hf": 0.02, "Ba": 0.01, "Nb": 0.64}, "threshold_shift_V": 0.417, "largest_force_left_eV_per_angstrom": 0.114, "dopants": {"Ba": {"effective_coordination_number": 5.12, "oxygen_bond_angstrom": 2.702, "share_of_its_oxygens_on_Si": 0.52, "share_of_its_oxygens_on_Hf": 0.43}, "Nb": {"effective_coordination_number": 4.52, "oxygen_bond_angstrom": 1.923, "share_of_its_oxygens_on_Si": 0.33, "share_of_its_oxygens_on_Hf": 0.33}}, "Si_O_Si_bridges": 43, "oxygens_on_one_Si": 10, "O_O_bonds": 0}, "structure_from_the_learned_potentials": {"cell_angstrom": [10.5, 10.5, 30.0], "elements": "O Si Si O Si Si O O O O O O O O Si Si O Si O O Si O Si O O O O O O O O O Si Si Si Si O Si O O O O O O O O O Si Si Si O O Si O Si Si Si O O Si O Si O O O O O O O O Si O O O O Hf O Hf Hf O O Hf O O Hf O O O O O O O O O Hf O O O O Hf Hf O Hf Hf Hf O O Hf O Hf O O Hf Hf Hf O Hf O Hf Hf O Hf O O O O O O O O O O O O Hf O O Hf O O Hf Hf O O O O O O O Ba Ba O Nb Ba O O Ba Ba Ba O Nb O O", "tags": "0011110101001001111010101000011110000011100111111000010001011110000010012121122121112112222211121212122112222122222112121111111221211112222112121111111111111111111", "positions_angstrom": [[3.792, 8.636, 7.886], [7.759, 6.128, 6.153], [9.72, 1.333, 9.744], [5.61, 10.489, 12.61], [0.206, 8.743, 9.261], [3.113, 9.032, 10.723], [2.529, 9.743, 5.957], [4.519, 4.962, 10.1], [0.84, 8.974, 7.76], [9.776, 7.395, 9.233], [9.82, 1.981, 8.288], [0.315, 0.647, 6.268], [1.551, 8.59, 10.297], [5.934, 2.507, 5.862], [5.158, 8.145, 8.627], [7.043, 10.141, 11.788], [8.597, 2.357, 10.432], [3.175, 1.245, 9.266], [2.58, 4.895, 13.629], [5.305, 6.587, 8.245], [3.396, 1.383, 15.453], [7.894, 6.068, 7.764], [5.387, 3.9, 11.005], [7.062, 10.428, 5.817], [5.904, 2.625, 10.215], [6.581, 5.103, 5.705], [7.075, 1.338, 8.015], [5.059, 8.904, 5.579], [7.426, 7.683, 5.744], [7.355, 8.58, 11.85], [4.494, 8.286, 10.162], [6.604, 0.124, 10.242], [8.43, 3.851, 11.11], [0.003, 4.905, 6.292], [1.467, 10.311, 7.041], [2.9, 5.617, 6.086], [6.392, 8.9, 7.884], [5.436, 4.038, 6.17], [4.522, 3.574, 12.312], [6.888, 4.41, 11.527], [5.087, 8.311, 14.098], [0.161, 3.307, 6.138], [8.515, 2.015, 5.966], [9.225, 3.971, 12.516], [3.228, 9.042, 12.382], [0.532, 1.592, 10.634], [2.802, 2.587, 10.094], [1.587, 2.735, 11.197], [6.093, 1.321, 9.301], [7.073, 1.446, 6.396], [10.377, 5.223, 7.891], [4.625, 1.343, 8.594], [3.629, 8.592, 6.25], [8.83, 5.002, 10.034], [6.535, 8.962, 6.245], [9.963, 1.967, 6.668], [4.356, 5.309, 8.51], [1.08, 4.279, 11.181], [9.2, 5.596, 5.57], [3.99, 4.082, 13.772], [3.205, 0.089, 10.38], [4.502, 9.6, 13.36], [9.823, 10.135, 9.687], [1.372, 5.433, 5.618], [4.016, 4.548, 5.499], [2.956, 5.472, 7.711], [5.168, 4.098, 7.785], [2.117, 0.875, 8.115], [1.625, 2.363, 12.752], [3.246, 7.139, 5.678], [9.157, 5.873, 8.743], [8.212, 0.532, 12.456], [4.233, 7.381, 24.501], [7.263, 1.486, 16.906], [0.735, 10.196, 24.456], [6.037, 10.371, 20.435], [5.572, 6.421, 19.351], [0.735, 3.576, 22.966], [4.235, 8.827, 22.979], [3.885, 0.069, 14.551], [5.987, 4.991, 22.485], [2.283, 4.872, 20.201], [0.402, 6.137, 19.972], [7.758, 3.604, 20.888], [4.234, 3.575, 22.969], [4.311, 7.641, 16.958], [9.789, 0.564, 18.566], [5.987, 10.241, 22.495], [0.734, 4.941, 24.441], [7.732, 10.195, 24.456], [7.737, 4.942, 24.441], [2.485, 4.99, 22.485], [0.408, 6.009, 17.171], [2.475, 9.024, 18.843], [2.59, 10.336, 20.326], [7.732, 2.137, 24.497], [7.384, 7.354, 17.182], [7.732, 7.382, 24.5], [0.758, 8.896, 16.901], [5.984, 6.237, 24.071], [7.482, 7.617, 19.063], [4.232, 2.135, 24.499], [0.735, 8.829, 22.982], [0.289, 0.348, 16.678], [8.352, 2.075, 18.325], [2.485, 2.461, 22.684], [9.485, 7.714, 22.69], [7.734, 8.828, 22.98], [9.483, 10.241, 22.5], [3.91, 2.363, 18.67], [5.984, 7.714, 22.688], [2.484, 10.242, 22.497], [9.484, 6.236, 24.071], [9.483, 0.994, 24.08], [2.484, 6.237, 24.071], [0.753, 9.457, 20.824], [9.487, 4.797, 20.361], [0.734, 2.138, 24.496], [9.393, 10.002, 20.251], [5.984, 0.99, 24.078], [9.876, 2.434, 16.812], [0.842, 7.587, 18.463], [2.744, 3.93, 18.534], [4.272, 9.045, 20.829], [0.712, 3.706, 20.847], [5.835, 3.435, 18.761], [4.164, 1.411, 16.897], [9.483, 2.462, 22.686], [4.238, 10.193, 24.453], [7.874, 6.02, 20.173], [4.235, 4.941, 24.442], [4.166, 4.032, 20.82], [2.676, 6.567, 19.182], [2.215, 1.321, 19.157], [6.099, 4.675, 20.315], [9.485, 4.99, 22.484], [5.982, 2.462, 22.685], [7.733, 3.576, 22.967], [2.485, 7.716, 22.689], [4.515, 1.085, 20.172], [4.173, 7.861, 18.864], [2.484, 0.992, 24.079], [7.684, 8.967, 20.857], [0.734, 7.382, 24.5], [0.321, 6.359, 13.241], [0.279, 4.041, 14.908], [7.716, 0.904, 19.964], [3.846, 2.768, 14.729], [9.651, 0.138, 15.162], [0.255, 10.462, 12.893], [8.196, 2.178, 14.516], [8.352, 4.759, 15.847], [9.952, 4.415, 16.595], [2.733, 7.177, 15.014], [1.83, 1.133, 15.689], [5.984, 9.136, 18.832], [7.103, 6.65, 13.223], [5.898, 5.273, 16.784], [6.206, 9.574, 16.274], [9.086, 4.049, 18.505], [0.675, 4.636, 13.09], [9.458, 8.345, 19.062], [5.021, 5.148, 14.392]]}, "structure_after_r2SCAN": {"cell_angstrom": [10.5, 10.5, 30.0], "elements": "O Si Si O Si Si O O O O O O O O Si Si O Si O O Si O Si O O O O O O O O O Si Si Si Si O Si O O O O O O O O O Si Si Si O O Si O Si Si Si O O Si O Si O O O O O O O O Si O O O O Hf O Hf Hf O O Hf O O Hf O O O O O O O O O Hf O O O O Hf Hf O Hf Hf Hf O O Hf O Hf O O Hf Hf Hf O Hf O Hf Hf O Hf O O O O O O O O O O O O Hf O O Hf O O Hf Hf O O O O O O O Ba Ba O Nb Ba O O Ba Ba Ba O Nb O O", "tags": "0011110101001001111010101000011110000011100111111000010001011110000010012121122121112112222211121212122112222122222112121111111221211112222112121111111111111111111", "positions_angstrom": [[3.792, 8.636, 7.886], [7.759, 6.128, 6.153], [9.694, 1.307, 9.735], [5.692, 10.345, 12.593], [0.188, 8.739, 9.248], [3.095, 9.029, 10.687], [2.529, 9.743, 5.957], [4.51, 4.94, 10.094], [0.84, 8.974, 7.76], [9.772, 7.384, 9.234], [9.82, 1.981, 8.288], [0.315, 0.647, 6.268], [1.533, 8.592, 10.279], [5.934, 2.507, 5.862], [5.158, 8.145, 8.627], [7.063, 9.951, 11.673], [8.568, 2.324, 10.419], [3.174, 1.245, 9.256], [2.554, 4.802, 13.589], [5.305, 6.587, 8.245], [3.272, 1.2, 15.335], [7.894, 6.068, 7.764], [5.359, 3.845, 10.977], [7.062, 10.428, 5.817], [5.926, 2.587, 10.197], [6.581, 5.103, 5.705], [7.075, 1.338, 8.015], [5.059, 8.904, 5.579], [7.426, 7.683, 5.744], [7.255, 8.373, 11.668], [4.481, 8.294, 10.147], [6.555, 0.041, 10.186], [8.391, 3.824, 11.076], [0.003, 4.905, 6.292], [1.467, 10.311, 7.041], [2.9, 5.617, 6.086], [6.392, 8.9, 7.884], [5.436, 4.038, 6.17], [4.427, 3.4, 12.202], [6.849, 4.364, 11.515], [5.056, 8.14, 13.992], [0.161, 3.307, 6.138], [8.515, 2.015, 5.966], [9.183, 3.916, 12.482], [3.207, 9.009, 12.338], [0.522, 1.572, 10.594], [2.774, 2.608, 10.022], [1.563, 2.74, 11.118], [6.09, 1.283, 9.29], [7.073, 1.446, 6.396], [10.377, 5.223, 7.891], [4.625, 1.343, 8.594], [3.629, 8.592, 6.25], [8.799, 4.98, 10.012], [6.535, 8.962, 6.245], [9.963, 1.967, 6.668], [4.356, 5.309, 8.51], [1.019, 4.264, 11.13], [9.2, 5.596, 5.57], [3.925, 3.916, 13.672], [3.191, 0.098, 10.383], [4.531, 9.47, 13.287], [9.799, 10.118, 9.641], [1.372, 5.433, 5.618], [4.016, 4.548, 5.499], [2.956, 5.472, 7.711], [5.168, 4.098, 7.785], [2.117, 0.875, 8.115], [1.635, 2.36, 12.669], [3.246, 7.139, 5.678], [9.157, 5.873, 8.743], [8.295, 0.294, 12.276], [3.933, 6.992, 24.282], [7.091, 1.242, 16.694], [0.435, 9.806, 24.237], [5.746, 10.028, 20.228], [5.294, 6.068, 19.154], [0.435, 3.186, 22.747], [3.935, 8.438, 22.76], [3.945, -0.062, 14.488], [5.687, 4.601, 22.265], [1.941, 4.578, 20.023], [0.107, 5.814, 19.817], [7.475, 3.232, 20.658], [3.934, 3.186, 22.749], [4.084, 7.267, 16.764], [9.54, 0.231, 18.38], [5.686, 9.851, 22.275], [0.434, 4.552, 24.222], [7.432, 9.806, 24.236], [7.437, 4.553, 24.222], [2.185, 4.6, 22.266], [0.154, 5.75, 17.051], [2.271, 8.746, 18.586], [2.321, 9.994, 20.108], [7.432, 1.748, 24.278], [7.165, 7.022, 17.011], [7.432, 6.993, 24.28], [0.507, 8.631, 16.754], [5.683, 5.848, 23.852], [7.186, 7.265, 18.896], [3.932, 1.746, 24.28], [0.435, 8.44, 22.762], [0.143, 0.117, 16.544], [8.145, 1.769, 18.15], [2.185, 2.072, 22.464], [9.185, 7.325, 22.47], [7.434, 8.439, 22.761], [9.183, 9.852, 22.28], [3.59, 2.128, 18.602], [5.683, 7.325, 22.469], [2.184, 9.852, 22.277], [9.184, 5.847, 23.852], [9.183, 0.605, 23.861], [2.184, 5.848, 23.852], [0.479, 9.045, 20.562], [9.194, 4.467, 20.157], [0.434, 1.748, 24.276], [9.108, 9.648, 20.038], [5.684, 0.601, 23.859], [9.75, 2.16, 16.694], [0.574, 7.325, 18.314], [2.366, 3.646, 18.357], [3.994, 8.677, 20.621], [0.396, 3.35, 20.634], [5.547, 3.113, 18.571], [3.92, 1.242, 16.821], [9.183, 2.073, 22.466], [3.938, 9.804, 24.234], [7.571, 5.675, 20.02], [3.935, 4.552, 24.222], [3.852, 3.615, 20.578], [2.379, 6.292, 19.063], [1.9, 1.003, 18.973], [5.811, 4.328, 20.116], [9.185, 4.6, 22.264], [5.682, 2.073, 22.466], [7.433, 3.187, 22.747], [2.185, 7.326, 22.47], [4.205, 0.726, 20.002], [3.911, 7.516, 18.658], [2.184, 0.603, 23.86], [7.386, 8.62, 20.65], [0.434, 6.992, 24.281], [0.3, 6.254, 13.301], [0.232, 3.796, 14.813], [7.423, 0.542, 19.72], [3.713, 2.611, 14.643], [9.521, -0.074, 15.028], [0.391, 10.482, 12.872], [7.99, 1.917, 14.316], [8.213, 4.46, 15.608], [9.776, 4.144, 16.438], [2.512, 7.159, 14.839], [1.708, 0.793, 15.416], [5.703, 8.787, 18.634], [7.131, 6.512, 13.247], [5.723, 4.921, 16.605], [6.102, 9.303, 16.155], [8.796, 3.771, 18.288], [0.63, 4.529, 13.066], [9.151, 8.006, 18.869], [5.076, 4.889, 14.213]]}, "run_times": ["melt and quench of 2 cells with the learned potential PET-MAD, 64 runs (163 atoms): 2,901 to 10,385 s each on 4 vCPUs (AMD EPYC, Intel Xeon).", "r²SCAN relaxation, 127 runs (163 atoms): 127 to 1,508 s each on 16 vCPUs (AMD EPYC, Intel Xeon).", "HSE06 single point, 4 runs (163 atoms): 476 to 915 s each on 16 vCPUs (AMD EPYC, Intel Xeon)."]}